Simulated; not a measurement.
{"formula": "Cu3ZnNi4O12", "space_group": "Im-3", "property": "a calculation that gave no result", "of": {"calculation": "magnetocrystalline anisotropy", "settings": {"functional": "r2SCAN", "self-consistent": false}}, "method": {"name": "magnetocrystalline anisotropy, for the crystal as relaxed in r²SCAN+U (U = 3 eV on Cu and 2.4 eV on Ni)", "program": "dft"}, "notes": ["The remaining notes are on the crystal's structure and ground state.", "r²SCAN+U can choose the wrong magnetic order, or give one to a crystal that really has none."], "caution": "The crystal's structure or ground state is in some doubt; see the notes after the results.", "structure": {"cell": {"a": 7.114}, "sites": [["Cu", "6b", 0, 0.5, 0.5], ["Zn", "2a", 0, 0, 0], ["Ni", "8c", 0.25, 0.25, 0.25], ["O", "24g", 0, 0.1726, 0.3061]], "relaxed_in": "r²SCAN+U (U = 3 eV on Cu and 2.4 eV on Ni)", "starting_structure": "a calculated one from the Alexandria database"}, "ground_state": {"method": "r²SCAN+U", "program": "dft", "energy_above_hull_meV_per_atom": 156, "magnetic_order": "ferromagnetic"}, "notes_on_the_results": {"notes": ["No orbital moments are given, since the spins' response to spin–orbit coupling could not be solved. By its cubic symmetry the crystal has no anisotropy of second order.", "The remaining notes are on the crystal's structure and ground state.", "The crystal comes out as a metal with its U, which suits insulators: a U favours moments, and an order of charges or orbitals that would open a gap can be missed."]}, "run_times": {"this_calculation": ["r²SCAN single point with force-theorem magnetic anisotropy, stopped by an error (20 atoms, 6×6×6 k-mesh, spin-polarised): 45 s on 16 vCPUs (Intel Xeon)."]}}